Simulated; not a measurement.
{"formula": "CdIn6Br8", "space_group": "R-3", "property": "refractive index and optical absorption", "method": {"name": "r²SCAN+rVV10 by independent particles, moved to HSE06's gap, without excitons, local fields, phonons or spin–orbit coupling", "program": "dft", "known_error": "In our tests on 54 crystals with direct gaps over 1.2 eV, it missed the refractive index measured below the gap by 3% on average, while Abbe numbers were about a quarter too high, and absorption near the edge was often only half the measured."}, "notes": ["The onsets share the error of HSE06's gap. In our tests on 31 oxides and halides of Zn, Cd, Ga, In, Ge, Sn or Sb, HSE06's gap was nearly always narrower than the measured one, by 0.55 eV on average.", "Coordinates of k are in the reciprocal axes of the conventional cell.", "The remaining notes are on the crystal's structure and ground state.", "The gap of a halide in r²SCAN+rVV10 is typically 25 to 35% too narrow, by our tests."], "caution": "The crystal's structure or ground state is in some doubt; see the notes after the results.", "structure": {"cell": {"a": 9.751, "c": 18.349}, "sites": [["Cd", "3a", 0, 0, 0], ["In", "18f", 0.0145, 0.397, 0.9208], ["Br", "6c", 0, 0, 0.3006], ["Br", "18f", -0.0148, 0.2264, 0.0851]], "relaxed_in": "r²SCAN+rVV10", "starting_structure": "a calculated one from the Alexandria database"}, "values": {"refractive_index_at_long_wavelengths": 2.32, "electronic_permittivity": 5.4, "refractive_index_at_589_nm": 2.53, "refractive_index_at_589_nm_by_polarisation": {"across c": 2.5, "along c": 2.58}, "birefringence_at_long_wavelengths": 0.033, "birefringence_at_589_nm": 0.074, "abbe_number": 7.4, "onset_of_direct_absorption_at_1_per_μm_eV": 2.9, "onset_above_band_gap_eV": 0.1, "onset_of_direct_absorption_at_10_per_μm_eV": 3.29, "direct_absorption_at_589_nm_per_μm": 0, "efficiency_of_an_ideal_solar_cell_0.5_μm_thick_by_direct_absorption_percent": 5.6}, "ground_state": {"method": "r²SCAN+rVV10", "program": "dft", "energy_above_hull_meV_per_atom": 45, "magnetic_order": "none"}, "notes_on_the_results": {"notes": ["Every transition is moved up by 0.38 eV, which makes the least direct gap 2.90 eV, as in HSE06. The band gap in HSE06 is 2.80 eV, and without phonons nothing is absorbed between the two.", "The transition across r²SCAN+rVV10's least direct gap, at a point near k = (0.41, 0.09, 0.51), is weak: its Kane energy 2|p|²/m is 0.97 eV, as a mean over polarisations (0.49 across c and 1.9 along c). The first transition at that point whose mean Kane energy is 1 eV or more lies 0.72 eV higher.", "Up to 10 eV, the mean ε₂, smoothed by 0.1 eV, has peaks of 6.8 at 3.9 eV and 9.2 at 5.0 eV.", "Sunlight (AM1.5G) offers 3.1 mA/cm² above the band gap of 2.80 eV, of which a film 500 nm thick on a mirror, with no reflection at its front, absorbs 2.4 by direct transitions. With only the radiative loss of a perfect absorber with that gap, a film's efficiency would be 5.6%.", "The remaining notes are on the crystal's structure and ground state.", "The crystal's relaxation moved far from the starting structure."]}, "run_times": {"this_property": ["HSE06 single point with band energies (15 atoms, 3×3×3 k-mesh, bands at 7 k-points): 41 s on 16 vCPUs (Intel Xeon).", "r²SCAN+rVV10 single point with independent-particle optics (15 atoms, 50 k-points, 164 bands, k·p interpolation between the k-points): 2.0 min on 4 vCPUs (AMD EPYC).", "r²SCAN+rVV10 single point with independent-particle optics (15 atoms, 50 k-points, 1 k-point for the optics, 36 empty bands): 37 s on 4 vCPUs (AMD EPYC).", "Together these used 21 vCPU-minutes."]}}